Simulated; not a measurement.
{"formula": "CaHPO4·2H2O", "space_group": "Cc", "property": "band gap under pressure", "method": {"name": "r²SCAN+rVV10, from cells of slightly less and more volume with the shape and atoms relaxed, at 0 K", "program": "dft", "known_error": "In our tests of r²SCAN on nine mostly stiff crystals without moments, the gap's dE/d ln V was on average 1.0 eV from the measured one and its dE/dP 7 meV per GPa, though a soft crystal's error per GPa can be many times that."}, "notes": ["Its molecules, chains or layers are only weakly bound to one another, so the modulus, and any slope per GPa, is rough.", "The remaining notes are on the crystal's structure and ground state.", "The gap in r²SCAN+rVV10 is typically 20 to 30% too narrow, by our tests."], "values": {"gap_slope_with_pressure_meV_per_GPa": 105, "gap_slope_with_log_volume_eV": -5.77, "least_direct_gap_slope_with_log_volume_eV": -5.99, "hydrostatic_bulk_modulus_GPa": 55.2}, "measured": ["Measured: bulk modulus 55 GPa (ultrasonic).", "Measured: bulk modulus 55 GPa (powder, isotropic compact, extrapolated from high pressure to full density, ultrasonic wave propagation)."], "structure": {"cell": {"a": 6.279, "b": 15.057, "c": 5.773, "beta": 119.43}, "sites": [["Ca", "4a", 0, 0.171, 0], ["H", "4a", 0.0973, 0.4341, 0.0972], ["H", "4a", 0.2435, 0.0867, 0.5341], ["H", "4a", 0.2494, 0.0079, 0.3588], ["H", "4a", 0.2663, 0.4874, 0.753], ["H", "4a", 0.2919, 0.3296, 0.8895], ["P", "4a", 0.4823, 0.1771, 0.9857], ["O", "4a", 0.0731, 0.2822, 0.3099], ["O", "4a", 0.2199, 0.3683, 0.7276], ["O", "4a", 0.2475, 0.0732, 0.3688], ["O", "4a", 0.2622, 0.4482, 0.2377], ["O", "4a", 0.2879, 0.1059, 0.8517], ["O", "4a", 0.387, 0.2472, 0.1061]], "relaxed_in": "r²SCAN+rVV10", "starting_structure": "a measured one, of the deuterated compound, from the Crystallography Open Database"}, "ground_state": {"method": "r²SCAN+rVV10", "program": "dft", "energy_above_hull_meV_per_atom": 0, "band_gap_eV": 6.14, "magnetic_order": "none"}, "notes_on_the_results": {"notes": ["With 2% less and more volume (steps of 0.02 in ln V), and the shape and atoms relaxed, the pressure changes by +1.16 and −1.05 GPa, which is a bulk modulus of 55.2 GPa. Each 1% of volume changes a by 0.34%, b by 0.20% and c by 0.36%, and the angles too.", "The r²SCAN+rVV10 gap changes by +116 meV when squeezed and by −115 meV when stretched, so dE/d ln V is −5.77 eV and dE/dP is 104.7 meV per GPa.", "The least direct gap changes by +121 meV when squeezed and by −119 meV when stretched, so its dE/d ln V is −5.99 eV and its dE/dP is 108.6 meV per GPa."]}, "run_times": {"this_property": ["r²SCAN+rVV10 relaxation in a fixed cell, 7 runs (26 atoms, 162 k-points): from 16 s (1 step) to 41 s (7 steps) on 16 vCPUs (AMD EPYC), summing to 3.6 min.", "r²SCAN+rVV10 single point with band energies, 3 runs (26 atoms, 40 k-points, bands at 59 k-points): 11 to 14 s each on 16 vCPUs (AMD EPYC), summing to 37 s.", "Together these used 68 vCPU-minutes."]}}